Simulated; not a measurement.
{"formula": "Li3Mn2CrO6", "space_group": "C2/m", "property": "relaxed structure and formation energy", "method": {"name": "r²SCAN+U (U = 1.7 eV on Mn and 1 eV on Cr)", "program": "dft", "known_error": "On oxides and halides with a U in our tests, it missed measured formation enthalpies by 0.03 eV per atom and volumes by 1% on average. Its competing phases and elements may have used any of our builds. Put on one zero, their energies agreed within 0.13 meV per atom in nine of ten, but about one magnetic run in fifty ended in another state."}, "notes": ["A learned potential took the relaxation's first steps, and DFT finished it. No distortion of lower symmetry was looked for, except any that an order of spins or orbitals brings, so the crystal may be unstable against one.", "The hull is built from a list of measured and predicted phases of these elements, in the same method. Most of those were relaxed by a learned potential and then loosely by DFT, which in a few left the potential's cell as it was.", "The energies of the metals with a U, and of O₂, F₂ and Cl₂, each have a shift that is fitted to measured formation enthalpies.", "A label such as Li1 counts that element's sites, in the structure's order.", "The formation energy is relative to bcc Li, Mn's fitted energy, Cr's fitted energy and O₂'s fitted energy.", "Our list of phases has no other structure of this formula, so none was compared.", "The relaxed crystal is itself among the listed phases, one from the Materials Project.", "Its gap is called direct or indirect in the zone of the magnetic cell, which is twice as large as the crystal's primitive cell and folds its bands.", "In our tests on oxides, the gap in r²SCAN with a U missed measured ones by 0.5 eV on average, and was about as often too wide as too narrow.", "r²SCAN+U can choose the wrong magnetic order, or give one to a crystal that really has none."], "caution": "Some of these results are doubtful; see the notes after them.", "values": {"formation_energy_eV_per_atom": -2.212, "energy_above_hull_meV_per_atom": 43, "band_gap_eV": 0.92, "gap_is_direct": true, "least_direct_gap_eV": 0.92, "density_g_per_cm3": 4.3, "volume_Å3_per_atom": 8.97, "magnetic_order": "antiferromagnetic", "kind_of_order_is_decided_in_this_method": true, "net_moment_μB_per_formula_unit": 0.0, "dimensions_of_bonding": 3, "is_polar": false, "nearest_neighbours_Å": {"Mn–O": 1.89, "Cr–O": 1.96, "Li–O": 2.02}, "neighbours": {"Li1": "6 O (2 at 2.10 and 4 at 2.21 Å) [LiO₆ octahedron, angles 85 to 95°]", "Li2": "6 O (1 at 2.02, 2 at 2.11 and 3 at 2.17 Å) [LiO₆ octahedron, angles 85 to 94°]", "Mn": "6 O at 1.89 to 2.11 Å [MnO₆ octahedron, uneven bonds, angles 87 to 94°]", "Cr": "6 O (2 at 1.96 and 4 at 2.03 Å) [CrO₆ octahedron, angles 85 to 95°]", "O1": "1 Cr at 1.96 Å, 3 Li (1 at 2.02 and 2 at 2.11 Å) and 2 Mn at 2.07 Å", "O2": "3 Mn (1 at 1.89 and 2 at 2.11 Å) and 3 Li (1 at 2.10 and 2 at 2.17 Å)", "O3": "1 Mn at 1.93 Å, 2 Cr at 2.03 Å and 3 Li (1 at 2.17 and 2 at 2.21 Å)"}, "shortest_distances_of_other_pairs_Å": {"Li–Li": 2.82, "Li–Mn": 2.87, "Mn–Mn": 2.9, "Mn–Cr": 2.9, "Li–Cr": 2.94, "Cr–Cr": 3.0}, "lowest_mixture_of_other_formulas": [{"formula": "LiMnO2", "space_group": "P2_1/c", "share_of_atoms": 0.667, "formation_energy_eV_per_atom": -2.177, "structure_is_by_analogy": true}, {"formula": "LiCrO2", "space_group": "R-3m", "share_of_atoms": 0.333, "formation_energy_eV_per_atom": -2.41, "structure_is_from": "the Materials Project"}], "energy_above_that_mixture_meV_per_atom": 43}, "structure": {"cell": {"a": 12.454, "b": 3.001, "c": 5.956, "beta": 104.59}, "sites": [["Li", "2a", 0, 0, 0], ["Li", "4i", 0.3302, 0, 0.6602], ["Mn", "4i", 0.3305, 0, 0.1726], ["Cr", "2c", 0, 0, 0.5], ["O", "4i", 0.1625, 0, 0.5856], ["O", "4i", 0.1739, 0, 0.0781], ["O", "4i", 0.4904, 0, 0.2663]], "relaxed_in": "r²SCAN+U (U = 1.7 eV on Mn and 1 eV on Cr)", "before_relaxation": {"source": "a calculated one from the Materials Project", "space_group": "C2/m", "cell": {"a": 12.684, "b": 3.043, "c": 6.045, "beta": 104.57}, "sites": [["Li", "2a", 0, 0, 0], ["Li", "4i", 0.3296, 0, 0.6605], ["Mn", "4i", 0.3305, 0, 0.1718], ["Cr", "2c", 0, 0, 0.5], ["O", "4i", 0.1623, 0, 0.5865], ["O", "4i", 0.1739, 0, 0.0785], ["O", "4i", 0.4898, 0, 0.2652]]}}, "notes_on_the_results": {"notes": ["Through its 6 O, Li1 shares edges with 6 Li, 4 Mn and 2 Cr, and corners with 2 Mn and 4 Cr. Through its 6 O, Li2 shares edges with 6 Li, 4 Mn and 2 Cr, and corners with 5 Mn and 1 Cr. Through its 6 O, Mn shares edges with 6 Li, 4 Mn and 2 Cr, and corners with 6 Li. Through its 6 O, Cr shares edges with 6 Li, 4 Mn and 2 Cr, and corners with 6 Li.", "The LiMnO₂ in the mixture lies 10 meV per atom below a measured form, which is in space group Pmmn (COD 4001898).", "Occupations of the d shells' natural orbitals, out of 1 for each spin, with U = 1 eV on Cr and 1.7 eV on Mn: Mn, majority 1.00 × 3, 0.99, 0.45 and minority 0.24, 0.17, 0.09 × 2, 0.06; Cr, majority 0.99, 0.98 × 2, 0.33, 0.28 and minority 0.25, 0.23, 0.11 × 2, 0.09.", "The electrons with a U may settle in several states, and this is the lowest that a search found in this cell."]}, "run_times": {"relaxation_and_ground_state": ["The learned potential PET-OMat, first guess at the structure, which DFT may not use (12 atoms): 7 s on 4 vCPUs (AMD EPYC).", "r²SCAN+U single point, 8 runs (spin-polarised): from 12 s (12 atoms, 160 k-points, light settings) to 25 s (12 atoms, 96 k-points) on 4 vCPUs (Intel Xeon), summing to 2.4 min.", "r²SCAN+U single point, 13 runs (spin-polarised): from 6 s (24 atoms, 80 k-points, light settings) to 35 s (24 atoms, 96 k-points, light settings) on 16 vCPUs (Intel Xeon), summing to 3.2 min.", "r²SCAN+U search for the lowest filling of the orbitals, 2 runs (spin-polarised, light settings): 18 s (24 atoms, 15 k-points) and 36 s (12 atoms, 30 k-points) on 4 vCPUs (Intel Xeon).", "r²SCAN+U relaxation, 2 runs (spin-polarised, 10 steps): 19 s (12 atoms, 160 k-points) and 45 s (24 atoms, 80 k-points) on 16 vCPUs (Intel Xeon).", "r²SCAN+U single point with band energies, 2 runs (24 atoms, 192 k-points, spin-polarised): 23 s (bands at 36 k-points) and 55 s (bands at 169 k-points) on 16 vCPUs (Intel Xeon).", "Together these used 1.7 vCPU-hours."]}}